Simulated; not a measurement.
{"formula": "Ba2ZnSi", "space_group": "P2_1/m", "property": "optical response and colour of a metal", "method": {"name": "r²SCAN", "program": "dft", "known_error": "In our tests on 21 metals, its reflectance near 633 nm missed the measured one by 4 percentage points in the median, but by 19 to 28 in copper, TiN and AuAl₂, and in an earlier test by 38 in VN."}, "notes": ["The spectrum is that of independent particles, without local fields or spin–orbit coupling. The free electrons' damping isn't calculated, but taken as 0.1 eV. The transitions between bands are smeared by 0.1 eV, and their lifetimes, which would smooth peaks and dips, are left out.", "A reflectance is a flat surface's at normal incidence, and the colour is that of its mirror reflection in daylight. They and ε are means over polarisations. The film is free-standing and has that mean ε, and the sunlight is AM1.5G. The sphere is far smaller than the wavelength, and a value for a range is a mean over photon energy. The dip is the lowest clear local minimum from 390 to 750 nm, and its place is only rough.", "The lowest plasmon is taken as the first energy at which ε₁ rises through zero with an ε₂ under 2, or under 5 if that zero is sharp. The strongest peak of energy loss can lie far higher. Over 8 eV ε₁ often grazes zero, so the plasmon can be many eV wide, and another zero could have counted. Its energy hasn't been tested against measurement."], "values": {"unscreened_plasma_energy_of_free_electrons_eV": 1.13, "least_unscreened_plasma_energy_over_polarisations_eV": 0.96, "polarisation_of_plasmon_and_onset": "in the direction in which the crystal conducts best", "lowest_plasmon_eV": 9.65, "interband_onset_eV": null, "reflectance_percent": {"450 nm": 43, "550 nm": 39, "633 nm": 39, "650 nm": 40}, "permittivity_at_633_nm": {"ε1": 3.9, "ε2": 11}, "dip_in_reflectance": {"wavelength_nm": 600, "reflectance_percent": 37}, "interband_ε2": {"0.5 eV": 24, "0.75 eV": 16, "1 eV": 12, "1.25 eV": 17, "1.5 eV": 15, "2 eV": 11, "3 eV": 9.9, "5 eV": 5.0}, "colour_CIELAB": {"L*": 69, "a*": 0, "b*": -4, "C*": 4}, "sunlight_absorbed_by_an_opaque_piece_percent": 57, "daylight_through_a_10_nm_film_percent": 37, "width_of_hyperbolic_range_eV": 0.0, "absorption_of_a_small_sphere_in_water_um2_per_um3": {"400 to 700 nm": 18, "700 to 1350 nm": 6.0}, "mean_interband_ε2_from_800_to_2500_nm": 16}, "structure": {"cell": {"a": 6.979, "b": 4.45, "c": 9.382, "beta": 110.03}, "sites": [["Ba", "2e", 0.2098, 0.25, 0.4217], ["Ba", "2e", 0.2255, 0.25, 0.935], ["Zn", "2e", 0.5894, 0.25, 0.7691], ["Si", "2e", 0.6221, 0.25, 0.2837]], "relaxed_in": "r²SCAN", "starting_structure": "a calculated one from the Alexandria database"}, "ground_state": {"method": "r²SCAN", "program": "dft", "energy_above_hull_meV_per_atom": 60, "magnetic_order": "none"}, "notes_on_the_results": {"notes": ["The free electrons' plasma energy is 1.13 eV (1.3 nearly perpendicular to the ab plane, 1.1 along b and 1.0 at 3° from a). The plasmon is given for light polarised in the direction in which the crystal conducts best. That polarisation's ε₁ first rises through zero at 0.24 eV, but with an ε₂ of 44 that is too damped to count as a plasmon. The lowest zero that is sharp, or has little loss, is the plasmon at 9.65 eV.", "Up to 8 eV, the mean ε₂ of the transitions between bands has a local peak of 18 at 1.3 eV. For light polarised in the direction in which the crystal conducts best, the ε₂ of the transitions between bands is already over 1 at 0.3 eV, the lowest energy that is looked at, so no onset is given. A clear window, in which it stays under 1 just above the plasmon, is looked for only where the plasmon lies under 5 eV.", "At 633 nm, depending on the polarisation, the reflectance runs from 36 to 42%, a contrast of 6 points.", "The absorption of a small sphere of it in water has no strong, clear peak between 0.5 and 5 eV, but rises to 106 μm² per μm³ by 5 eV. The sphere's plasmon needs ε₁ near −3.5 and a small ε₂.", "From 2.69 eV to 4.64 eV, ε₁ is negative for one polarisation and positive for another, and that is the widest of several such stretches. But to count as hyperbolic it has to be larger in size than ε₂ in both, and no such range is 0.05 eV wide. Within that stretch it comes nearest at 3.72 eV, where ε is −3.2 + 7.5i along b and 3.0 + 6.4i at 9° from c."]}, "run_times": {"this_property": ["r²SCAN single point with independent-particle optics (8 atoms, 240 k-points, 120-point k-mesh for the optics, 130 bands, k·p interpolation between the k-points): 95 s on 4 vCPUs (Intel Xeon)."]}}